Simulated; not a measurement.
{"formula": "NaIrAsO6", "space_group": "P-31c", "property": "refractive index and optical absorption", "method": {"name": "r²SCAN by independent particles, moved to HSE06's gap, without excitons, local fields, phonons or spin–orbit coupling", "program": "dft", "known_error": "We have no test on magnets, and in our tests on 54 other crystals with direct gaps over 1.2 eV, it missed the refractive index measured below the gap by 3% on average."}, "notes": ["Spin–orbit coupling, which is left out, may change the gap and this spectrum.", "The onsets share the error of HSE06's gap. In our one test on a magnet of a 4d or 5d metal HSE06's gap was about 2 eV wider than the measured one, and in 44 magnetic insulators of 3d metals it missed by 0.7 eV on average.", "The remaining notes are on the crystal's structure and ground state.", "The magnetic orders were compared without spin–orbit coupling, which is strong on Ir, and can change which is lowest.", "r²SCAN can choose the wrong magnetic order, or give one to a crystal that really has none."], "caution": "Some of these results are doubtful; see the notes after them.", "structure": {"cell": {"a": 5, "c": 10.188}, "sites": [["Na", "2b", 0, 0, 0], ["Ir", "2c", "1/3", "2/3", 0.25], ["As", "2d", "2/3", "1/3", 0.25], ["O", "12i", 0.0126, 0.377, 0.6492]], "relaxed_in": "r²SCAN", "starting_structure": "a calculated one from the Alexandria database"}, "values": {"refractive_index_at_long_wavelengths": 2.46, "electronic_permittivity": 6.11, "refractive_index_at_589_nm": 3.1, "refractive_index_at_589_nm_by_polarisation": {"across c": 3.43, "along c": 2.34}, "birefringence_at_long_wavelengths": 0.638, "birefringence_at_589_nm": 1.303, "abbe_number": null, "onset_of_direct_absorption_at_1_per_μm_eV": 1.68, "onset_above_band_gap_eV": 0.04, "onset_of_direct_absorption_at_10_per_μm_eV": 2.0, "direct_absorption_at_589_nm_per_μm": 14, "efficiency_of_an_ideal_solar_cell_0.5_μm_thick_by_direct_absorption_percent": 28.3}, "ground_state": {"method": "r²SCAN", "program": "dft", "energy_above_hull_meV_per_atom": 56, "magnetic_order": "antiferromagnetic"}, "notes_on_the_results": {"notes": ["Every transition is moved up by 1.19 eV, which makes the least direct gap 1.66 eV, as in HSE06. That is also its band gap, to within 0.02 eV.", "The transition across r²SCAN's least direct gap is weak: its Kane energy 2|p|²/m is 0.03 eV, as a mean over polarisations (0.05 across c and 0.01 along c). Several states lie at each end, and the Kane energy is summed over those at one end. No transition at that point up to 3.0 eV higher has a mean Kane energy of 1 eV.", "Some polarisation reaches 1 per μm at 1.66 eV, and at 1.79 eV all of them do, a spread of 0.12 eV. By axis, it is first reached at 1.67 eV across c and 1.79 eV along c.", "Up to 9 eV, the mean ε₂, smoothed by 0.1 eV, has peaks of 7.2 at 2.5 eV, 4.6 at 3.4 eV and 5.6 at 7.8 eV.", "Light of 589 nm lies above the direct gap, so the index there is the real part of a complex one, which we haven't tested and which can change fast with the wavelength. The mean index doesn't rise from 656 nm to 486, where it is 3.02 and 2.76, so it has no Abbe number.", "The mean indices, the absorption, its onsets and the efficiency are from n and k averaged over the three principal polarisations, whose permittivities are the eigenvalues of the complex tensor. The electronic permittivity is the mean of those eigenvalues in the static limit, and so needn't be the mean index squared. At 589 nm the three polarisations have indices of 2.35, 3.32 and 3.65, and coefficients 4πk/λ of 3.1, 5.5 and 35 per μm. The calculated state has less symmetry than the space group, so the principal polarisations aren't those that the space group singles out, and this spectrum is that of one domain. A figure across c is from ε averaged over that plane. The onsets that are given for single polarisations are for linear ones, which needn't be these. Where the polarisations differ much, a real film or powder can be far from their mean, depending on its grains' size and orientation.", "Sunlight (AM1.5G) offers 24.3 mA/cm² above the band gap of 1.64 eV, of which a film 500 nm thick on a mirror, with no reflection at its front, absorbs 22.9. With only the radiative loss of a perfect absorber with that gap, a film's efficiency would be 28.3%. That is as uncertain as the absorption near the edge.", "The shift exceeds the gap that it corrects, so the strength of the absorption near the edge is uncertain. Where that absorption is strong, the index is uncertain too, even at long wavelengths. In a magnet one shift for all transitions is crude, and those within an ion's own shell, which colour many such crystals, are missing. Its magnetic order, with its orbitals, has less symmetry than the given structure, and so adds to any difference between polarisations. Domains, or warmth, would average that part out. If p, d or f levels of Ir form a band edge, spin–orbit coupling mixes them, which can brighten a weak or forbidden transition, though not one that parity forbids, and can shrink the spread between polarisations.", "The order of its spins splits polarisations that the given structure makes alike, so the spread of the onsets is unsure, and the birefringence may owe something to that order.", "HSE06 can hold up moments and open a false gap in a compound of a 4d or 5d metal that is really a metal, as many ruthenates and molybdates are.", "The remaining notes are on the crystal's structure and ground state.", "A non-collinear magnetic order, of which none was calculated, is likely to be lower.", "Without a U, the gap in r²SCAN of a compound with moments on an open d shell can be several times too narrow."]}, "run_times": {"this_property": ["HSE06 single point with band energies (36 atoms, 16 k-points, bands at 7 k-points, spin-polarised): 2.9 min on 16 vCPUs (Intel Xeon).", "r²SCAN single point with independent-particle optics (36 atoms, 90 k-points, 45-point k-mesh for the optics, 273 bands, k·p interpolation between the k-points, spin-polarised): 3.0 min on 16 vCPUs (Intel Xeon).", "r²SCAN single point with independent-particle optics (36 atoms, 90 k-points, 1 k-point for the optics, 61 empty bands, spin-polarised): 82 s on 16 vCPUs (Intel Xeon).", "Together these used 1.9 vCPU-hours."]}}